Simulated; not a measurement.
{"formula": "Zr2NiPtSn2", "space_group": "Pm", "property": "effective masses", "method": {"name": "r²SCAN without spin–orbit coupling or phonons, as the bare bands' conductivity masses, averaged over each edge's carriers at 300 K", "program": "The DFT code and BoltzTraP2 26.3.1", "known_error": "We have no test on the edges of a gap that may lie between d levels, whose masses depend strongly on the functional."}, "notes": ["A carrier's mass is the harmonic mean over directions.", "The distance to the next band is the least at one k-point, among the states within 0.1 eV of the edge.", "Spin–orbit coupling on its heavy atoms can change the masses markedly.", "Coordinates of k are in the reciprocal axes of the conventional cell.", "The remaining notes are on the crystal's structure and ground state.", "In an intermetallic compound, boride, carbide or silicide of a transition metal, the gap in r²SCAN can be too wide as well as too narrow.", "With spin–orbit coupling a gap in r²SCAN is usually too narrow, so it needn't be nearer the real one than the gap without."], "caution": "The crystal's structure or ground state is in some doubt; see the notes after the results.", "values": {"electron_mass_mₑ": 0.8, "electron_masses_by_direction_mₑ": {"at 13° from the normal to the bc plane": 0.55, "along b": 0.95, "at 13° from c": 1.1}, "electron_density_of_states_mass_mₑ": 0.79, "effective_density_of_conduction_states_at_300_K_per_cm3": 1.8e+19, "conduction_bottom_at": "zone-boundary point k = (0.5, 0.5, −0.5)", "distance_to_the_next_conduction_band_eV": 0.27, "hole_mass_mₑ": 1.2, "hole_masses_by_direction_mₑ": {"along b": 0.75, "at 2° from a": 0.97, "at 2° from the normal to the ab plane": 4.0}, "hole_density_of_states_mass_mₑ": 2.0, "effective_density_of_valence_states_at_300_K_per_cm3": 7.2e+19, "valence_top_at": "Γ", "distance_to_the_next_valence_band_eV": 0.01}, "structure": {"cell": {"a": 7.669, "b": 4.42, "c": 14.658, "beta": 99.88}, "sites": [["Zr", "1a", 0, 0, 0], ["Zr", "1a", 0.2429, 0, 0.7506], ["Zr", "1a", 0.492, 0, 0.5022], ["Zr", "1a", 0.7466, 0, 0.2437], ["Zr", "1b", 0.0049, 0.5, 0.5034], ["Zr", "1b", 0.2458, 0.5, 0.2438], ["Zr", "1b", 0.5006, 0.5, 0.0035], ["Zr", "1b", 0.7575, 0.5, 0.755], ["Ni", "1a", 0.1857, 0, 0.5648], ["Ni", "1a", 0.687, 0, 0.0615], ["Ni", "1a", 0.939, 0, 0.8153], ["Ni", "1b", 0.1859, 0.5, 0.061], ["Pt", "1a", 0.4339, 0, 0.3102], ["Pt", "1b", 0.437, 0.5, 0.8147], ["Pt", "1b", 0.6868, 0.5, 0.5653], ["Pt", "1b", 0.9359, 0.5, 0.3106], ["Sn", "1a", 0.1235, 0, 0.3798], ["Sn", "1a", 0.3708, 0, 0.1183], ["Sn", "1a", 0.6337, 0, 0.8793], ["Sn", "1a", 0.8821, 0, 0.6299], ["Sn", "1b", 0.1192, 0.5, 0.8786], ["Sn", "1b", 0.3659, 0.5, 0.6251], ["Sn", "1b", 0.6239, 0.5, 0.3754], ["Sn", "1b", 0.8729, 0.5, 0.1182]], "relaxed_in": "r²SCAN", "starting_structure": "a calculated one from the Open Quantum Materials Database"}, "ground_state": {"method": "r²SCAN", "program": "dft", "energy_above_hull_meV_per_atom": 16, "magnetic_order": "none"}, "notes_on_the_results": {"notes": ["The remaining notes are on the crystal's structure and ground state.", "The ground state's band edges weren't searched for again with spin–orbit coupling, so its gap with that may be too wide."]}, "run_times": {"this_property": ["r²SCAN single point with band energies, 6 runs (24 atoms, 60 k-points): from 29 s (bands at 39 k-points) to 3.8 min (bands at 320 k-points) on 16 vCPUs (AMD EPYC), summing to 14 min.", "BoltzTraP2, band interpolation and Boltzmann transport (24 atoms, 10 bands, 690 irreducible k-points): 29 s on 4 vCPUs (AMD EPYC).", "Together these used 3.9 vCPU-hours."]}}